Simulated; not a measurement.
{"formula": "Mg5PdPt4", "space_group": "P4/mmm", "property": "electric field gradients and quadrupole couplings", "method": {"name": "r²SCAN", "program": "our DFT code", "known_error": "These runs use's own PAW data, which differ from the ground state's."}, "notes": ["The gradients are for atoms at rest. Vzz is the tensor's principal value of largest size. A coupling is the size of eQVzz/h, for the isotope's tabulated quadrupole moment Q (Stone, IAEA, INDC(NDS)-0833, 2021). A site's number counts its element's sites in the structure's order.", "Spin–orbit coupling is left out, which can move the gradients at and beside Pt. In our tests it moved some heavy elements' by next to nothing, and Bi's in Bi₂Se₃ by over half."], "caution": "Some of these results are doubtful; see the notes after them.", "structure": {"cell": {"a": 2.997, "c": 17.231}, "sites": [["Mg", "1a", 0, 0, 0], ["Mg", "2g", 0, 0, 0.2], ["Mg", "2g", 0, 0, 0.3993], ["Pd", "1d", 0.5, 0.5, 0.5], ["Pt", "2h", 0.5, 0.5, 0.1002], ["Pt", "2h", 0.5, 0.5, 0.3006]], "relaxed_in": "r²SCAN", "starting_structure": "a calculated one from the Alexandria database"}, "values": {"sites": {"Mg1": {"Vzz_1e21_V_per_m2": -0.56, "asymmetry": 0.0, "isotope": "25Mg", "quadrupole_coupling_size_MHz": 2.7, "highest_NQR_line_MHz": 0.81}, "Mg2": {"Vzz_1e21_V_per_m2": -0.55, "asymmetry": 0.0, "isotope": "25Mg", "quadrupole_coupling_size_MHz": 2.64, "highest_NQR_line_MHz": 0.793}, "Mg3": {"Vzz_1e21_V_per_m2": -0.62, "asymmetry": 0.0, "isotope": "25Mg", "quadrupole_coupling_size_MHz": 2.99, "highest_NQR_line_MHz": 0.898}, "Pd": {"Vzz_1e21_V_per_m2": 6.35, "asymmetry": 0.0, "isotope": "105Pd", "quadrupole_coupling_size_MHz": 101, "highest_NQR_line_MHz": 30.4}, "Pt1": {"Vzz_1e21_V_per_m2": 17.5, "asymmetry": 0.0, "Vzz_axis": "along c"}, "Pt2": {"Vzz_1e21_V_per_m2": 16.7, "asymmetry": 0.0, "Vzz_axis": "along c"}}}, "ground_state": {"method": "r²SCAN", "program": "our DFT code", "energy_above_hull_meV_per_atom": 4, "magnetic_order": "none"}, "notes_on_the_results": {"notes": ["By Löwdin's projections in our DFT code, Pt1's d orbitals hold 9.41 electrons, and dxy + dx²−y² − (dxz + dyz)/2 − dz² is −0.07, with z along the axis of Vzz; Pt2's d orbitals hold 9.41 electrons, and dxy + dx²−y² − (dxz + dyz)/2 − dz² is −0.07, with z along the axis of Vzz. These counts move charge from anions to cations, so they compare only between sites with like neighbours, and to about 0.03 electron. A positive imbalance makes Vzz more positive, but uneven p orbitals, which aren't counted, often outweigh it.", "The gradient at Pd, Pt1 and Pt2 is what is left of large parts that cancel. In our repeats of gradients over 0.3 × 10²¹ V/m² that passed our other checks, our DFT code's and VASP's sizes differed by over a quarter at 3 of 36 sites of Pd.", "At Mg1, Mg2, Mg3 and Pd, a coarser mesh of k-points may change the gradient by up to a quarter, or by 0.04 × 10²¹ V/m² where it is small.", "We haven't compared a gradient at Pt1 and Pt2 with measurement, so the known error doesn't cover it."]}, "run_times": {"this_property": ["Our DFT code, r²SCAN single point with electric field gradients (10 atoms, 2,646 k-points): 73 s on 4 vCPUs (Intel Xeon).", "Our DFT code, r²SCAN single point with electric field gradients on a coarser k-mesh as a check (10 atoms, 1,350 k-points): 22 s on 4 vCPUs (Intel Xeon).", "Our DFT code, r²SCAN single point (10 atoms, 576 k-points): 24 s on 4 vCPUs (AMD EPYC).", "Together these used 7.9 vCPU-minutes."]}}